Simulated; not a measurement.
{"formula": "ScHf2Cu4Si4", "space_group": "Immm", "property": "optical response and colour of a metal", "method": {"name": "r²SCAN", "program": "dft", "known_error": "In our tests on 21 metals, its reflectance near 633 nm missed the measured one by 4 percentage points in the median, but by 19 to 28 in copper, TiN and AuAl₂, and in an earlier test by 38 in VN."}, "notes": ["The spectrum is that of independent particles, without local fields or spin–orbit coupling. The free electrons' damping isn't calculated, but taken as 0.1 eV. The transitions between bands are smeared by 0.1 eV, and their lifetimes, which would smooth peaks and dips, are left out.", "A reflectance is a flat surface's at normal incidence, and the colour is that of its mirror reflection in daylight. They and ε are means over polarisations. The film is free-standing and has that mean ε, and the sunlight is AM1.5G. The sphere is far smaller than the wavelength, and a value for a range is a mean over photon energy.", "r²SCAN puts the filled d bands of Cu too high, so any transitions from them begin too low, in a true metal by some tenths of an eV.", "The lowest plasmon is taken as the first energy at which ε₁ rises through zero with an ε₂ under 2, or under 5 if that zero is sharp. The strongest peak of energy loss can lie far higher. Over 8 eV ε₁ often grazes zero, so the plasmon can be many eV wide, and another zero could have counted. Its energy hasn't been tested against measurement."], "structure": {"cell": {"a": 3.907, "b": 6.377, "c": 12.954}, "sites": [["Sc", "2a", 0, 0, 0], ["Hf", "4j", 0.5, 0, 0.3762], ["Cu", "8l", 0, 0.3063, 0.3285], ["Si", "4h", 0, 0.1899, 0.5], ["Si", "4i", 0, 0, 0.2162]], "relaxed_in": "r²SCAN", "starting_structure": "a calculated one from the Open Quantum Materials Database"}, "values": {"unscreened_plasma_energy_of_free_electrons_eV": 3.39, "least_unscreened_plasma_energy_over_polarisations_eV": 2.63, "polarisation_of_plasmon_and_onset": "along b", "lowest_plasmon_eV": 17.49, "interband_onset_eV": null, "reflectance_percent": {"450 nm": 50, "550 nm": 49, "633 nm": 51, "650 nm": 51}, "permittivity_at_633_nm": {"ε1": 9.3, "ε2": 22}, "interband_ε2": {"0.5 eV": 48, "0.75 eV": 23, "1 eV": 18, "1.25 eV": 17, "1.5 eV": 20, "2 eV": 22, "3 eV": 19, "5 eV": 11}, "colour_CIELAB": {"L*": 76, "a*": 1, "b*": 0, "C*": 1}, "sunlight_absorbed_by_an_opaque_piece_percent": 49, "daylight_through_a_10_nm_film_percent": 21, "width_of_hyperbolic_range_eV": 0.0, "absorption_of_a_small_sphere_in_water_um2_per_um3": {"400 to 700 nm": 11, "700 to 1350 nm": 5.0}, "mean_interband_ε2_from_800_to_2500_nm": 23}, "ground_state": {"method": "r²SCAN", "program": "dft", "energy_above_hull_meV_per_atom": 13, "magnetic_order": "none"}, "notes_on_the_results": {"notes": ["The free electrons' plasma energy is 3.39 eV (3.4 along a, 4.0 along b and 2.6 along c). The plasmon is given for light polarised along b, where the crystal conducts best. That polarisation's ε₁ first rises through zero at 1.00 eV, but with an ε₂ of 20 that is too damped to count as a plasmon. The lowest zero that is sharp, or has little loss, is the plasmon at 17.49 eV.", "Up to 8 eV, the mean ε₂ of the transitions between bands has a local peak of 22 at 2.0 eV. For light polarised along b, the ε₂ of the transitions between bands is already over 1 at 0.3 eV, the lowest energy that is looked at, so no onset is given. A clear window, in which it stays under 1 just above the plasmon, is looked for only where the plasmon lies under 5 eV.", "At 633 nm, depending on the polarisation, it reflects 51% along a, 49% along b and 53% along c, a contrast of 5 points by the unrounded values.", "The absorption of a small sphere of it in water has no strong, clear peak between 0.5 and 5 eV, but rises to 46 μm² per μm³ by 5 eV. The sphere's plasmon needs ε₁ near −3.5 and a small ε₂.", "From 3.02 eV to 4.12 eV, ε₁ is negative for one polarisation and positive for another, and that is the widest of several such stretches. But to count as hyperbolic it has to be larger in size than ε₂ in both, and no such range is 0.05 eV wide. Within that stretch it comes nearest at 3.62 eV, where ε is 1.7 + 16i along a, −1.6 + 16i along b and 0.21 + 15i along c."]}, "run_times": {"this_property": ["r²SCAN single point with independent-particle optics (11 atoms, 432 k-points, 144 bands, k·p interpolation between the k-points): 2.5 min on 4 vCPUs (AMD EPYC)."]}}